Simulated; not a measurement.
{"title": "Diffusion of Ir through ZrB₂, by Zr vacancies", "series": ["Guests in ZrB₂, on the Zr site", "Ir in conducting borides, oxides and phosphides, on a metal's site"], "method": "Plane-wave PAW DFT in our DFT code, in a neutral periodic cell of the ideal crystal, of fixed size, at 0 K, with no zero-point energy or spin–orbit coupling. The learned potential PET-OMat-S 1.0 proposed starting structures, and gives none of the values. r²SCAN relaxed them with quicker settings: a 2×2×2 k-mesh, a smearing of 0.2 eV, coarser grids, larger cores for a host's late metals, and plane waves that fade out around 390 eV. r²SCAN's energies are single points at those structures, on a 5×5×5 mesh (interpolated from a coarser one) with that cutoff at 570 eV and a search for lower electronic and magnetic states, and are extrapolated from a smearing of 0.1 eV to none. PBEsol, RPBE and optB86b-vdW gave single points on the coarse mesh, with spin only where r²SCAN has moments and with those structures stretched to each one's own lattice, and take r²SCAN's correction for the mesh.", "search": "The potential found 13 forms and tried 67 paths between them. r²SCAN then made 19 relaxations, screened the saddles that could matter by single points, and made 10 climbing-image elastic bands, from bent starts. No saddle's vibrations were calculated. The search allows one vacancy, within 5.8 Å of the guest, and at most one host atom on a wrong site, so it leaves out clusters of vacancies. This is diffusion through the perfect lattice, while in a real film grain boundaries are often much faster.", "definitions": "The migration barrier is the highest saddle of the lowest path found on which the guest can travel without end, over the defect's lowest form. The pair has to travel as a whole, so the vacancy must also get round the guest, or leave it and come back. A binding energy is positive where the two attract. The activation energies are the highest saddle over the lone guest on its site, with and without the cost of making the vacancy, and hold at low temperature while few guests are paired. But where a vacancy costs less than the binding energy, most guests on these sites are paired in equilibrium, so the one with equilibrium vacancies counts from the pair, and equals the migration barrier. Clusters aren't allowed for. A guest that prefers another sort of site has to pay that difference too. A removed host atom goes to a reservoir at either of two limits. Each is where the host meets that pure element (hexagonal close-packed Zr; α-rhombohedral B) or, if that comes first, where the other element's vacancies cost nothing. Each method has its own limits, which are named as in r²SCAN. These are outer bounds, which ignore antisites, the host's other compounds and any that the guest would form. A relaxation volume is by how much the defect would swell the crystal at a fixed shape (which the bulk modulus also assumes), and directions are on the conventional cell's three axes.", "known_errors": "Against measurements, the main method's activation energies with equilibrium vacancies, taken at a pure element's chemical potential or midway between the two and not at these records' narrower limits, were 51% off on average (2.25 eV, and at worst 101% too high, for Mo in MoSi₂) for 10 cases in TiC, ZrC, NbC, NiAl, MoSi₂, TiSi₂, CoSi₂ and TiN, and 9 were too high. That misses our mark for the values. The other functionals erred alike. The cell's size and the search's limits explain a part. The rest, which wasn't tested, is probably that real samples are off stoichiometry, and diffuse by clusters of defects or along boundaries. So diffusion in a real film may be many decades faster. The barrier wasn't checked apart from the other terms. In tests, a final mesh 1.6 times as dense moved 9 barriers by 0.01 eV on average (0.4% of their size, and 0.03 eV at most), and 21 vacancies' formation energies by 0.03 eV on average (1.4% of their size, and 0.13 eV at most). Cells of twice the size moved 14 barriers by 0.09 eV on average (3.0% of their size, and 0.39 eV at most), and 12 vacancies' formation energies by 0.07 eV on average (2.3% of their size, and 0.29 eV at most). VASP in our DFT code's place moved 7 barriers by 0.01 eV on average (0.3% of their size, and 0.02 eV at most), and 4 vacancies' formation energies by 0.01 eV on average (0.3% of their size, and 0.02 eV at most). The search can miss a lower path or form. Of 53 routes that a test searched again, twice as hard and with other potentials, 4 ended with a saddle or a resting form over 0.1 eV lower, and 2 with one that much higher, by up to 23% of the barrier. Binding energies are less sure in proportion. The denser mesh moved 7 of them by 0.03 eV on average (9% of their size, and 0.06 eV at most), and the larger cells moved 10 by 0.04 eV (10%, and 0.14 eV at most).", "host": {"name": "ZrB₂", "structure": "AlB₂ type", "space_group": "P6/mmm (191)", "r²SCAN lattice constants, Å": [3.168, 3.168, 3.551], "r²SCAN bulk modulus, GPa": 243, "supercell": "192 sites, at least 12.67 Å from their images", "formation energy, eV per atom": {"r²SCAN": -1.07, "PBEsol": -1.08, "RPBE": -1.0, "optB86b-vdW": -1.05}, "r²SCAN mean Bader charges, e": {"Zr": 1.65, "B": -0.83}, "r²SCAN chemical potentials, in eV from the pure elements'": {"Zr-rich": {"Zr": 0.0, "B": -1.6}, "B-rich": {"Zr": -3.2, "B": 0.0}}}, "values": {"migration barrier, eV": {"r²SCAN": 4.65, "PBEsol": 5.02, "RPBE": 4.64, "optB86b-vdW": 4.8}, "vacancy's formation energy, eV": {"against pure Zr": {"r²SCAN": 5.22, "PBEsol": 5.71, "RPBE": 5.01, "optB86b-vdW": 5.4}, "Zr-rich": {"r²SCAN": 5.22, "PBEsol": 5.71, "RPBE": 5.01, "optB86b-vdW": 5.4}, "B-rich": {"r²SCAN": 2.03, "PBEsol": 2.47, "RPBE": 2.02, "optB86b-vdW": 2.24}}, "activation energy with equilibrium vacancies, eV": {"Zr-rich": {"r²SCAN": 9.3, "PBEsol": 9.97, "RPBE": 9.0, "optB86b-vdW": 9.46}, "B-rich": {"r²SCAN": 6.11, "PBEsol": 6.72, "RPBE": 6.01, "optB86b-vdW": 6.3}}, "binding energy of the lowest pair, eV": {"r²SCAN": 0.56, "PBEsol": 0.76, "RPBE": 0.65, "optB86b-vdW": 0.74}, "activation energy at a fixed concentration of vacancies, eV": {"r²SCAN": 4.08, "PBEsol": 4.26, "RPBE": 3.99, "optB86b-vdW": 4.07}, "r²SCAN binding energy of a pair 5.49 Å apart, partly with the quicker settings, eV": -0.16, "the path's highest hop that moves the guest": {"in which": "the guest moves 2.58 Å", "its top over the lowest pair, eV": {"r²SCAN": 2.64, "PBEsol": 3.05, "RPBE": 2.68, "optB86b-vdW": 2.82}}, "directions": "That barrier is for travel within the (0 0 1) plane or any equivalent. A vacancy that goes further than 5.8 Å from the guest wasn't tried, and might open more directions at that barrier.", "migration barrier in all three dimensions (an upper bound), eV": {"r²SCAN": 6.82, "PBEsol": 7.4, "RPBE": 6.78, "optB86b-vdW": 7.21}, "agreement": "r²SCAN, PBEsol, RPBE and optB86b-vdW put the migration barrier from 4.64 to 5.02 eV, a spread of 8% of r²SCAN's value."}, "rates": {"about": "Each is log₁₀ of a rate in s⁻¹, as ν exp(−E/kT) with that functional's energy. ν is 5 THz, the frequency in a sine-shaped well of the limiting hop's r²SCAN height, length and mass. That leaves out the entropy and the number of equivalent hops, which can add two or more decades, and an error of 0.1 eV is 0.75 decades at 400 °C.", "one pair's passages over the highest saddle": {"100 °C": {"r²SCAN": -50.0, "PBEsol": -55.1, "RPBE": -49.9, "optB86b-vdW": -52.2}, "400 °C": {"r²SCAN": -22.1, "PBEsol": -24.9, "RPBE": -22.0, "optB86b-vdW": -23.3}, "800 °C": {"r²SCAN": -9.1, "PBEsol": -10.9, "RPBE": -9.1, "optB86b-vdW": -9.9}}}, "the lowest form, in r²SCAN": {"form": "The guest is on a site of Zr, 0.29 Å from its centre. Empty site: Zr (2.9 Å from the guest).", "guest's nearest atoms' distances, Å": {"B": [2.35, 2.35, 2.36, 2.36, 2.54, 2.54, 2.56, 2.56, 2.74, 2.74, 2.75, 2.75], "Zr": [2.99, 3.01]}, "guest's Bader charge, e": -0.13, "guest's Bader volume, Å³": 17.4, "guest's moment, μB": 0.0, "relaxation volume, Å³": -8.3, "atoms around the guest (x y z from it, Å)": "B 1.41 -0.69 -1.74; B 1.41 -0.69 1.74; B -0.14 -1.58 -1.75; B -0.14 -1.58 1.75; B 1.40 1.14 -1.79; B 1.40 1.14 1.79; B -1.71 -0.66 -1.79; B -1.71 -0.66 1.79; B -0.16 2.06 -1.79; B -0.16 2.06 1.79; B -1.73 1.16 -1.80; B -1.73 1.16 1.80; Zr 2.99 0.21 0.00; Zr -1.69 -2.49 0.00; Zr 1.41 2.97 0.00; Zr -3.30 0.25 0.00; Zr -1.72 2.96 0.00"}, "the highest saddle, in r²SCAN": {"on a hop in which": "an atom of Zr moves 3.08 Å", "that atom's nearest atoms' distances, Å": {"B": [2.17, 2.18, 2.45, 2.45, 2.65, 2.65, 2.65, 2.65], "Ir": [2.69]}, "guest's nearest atoms' distances, Å": {"B": [2.23, 2.23, 2.39, 2.39, 2.4, 2.4, 2.82, 2.83, 2.83, 2.83], "Zr": [2.69, 2.75, 2.76]}, "guest's Bader charge, e": -0.6, "guest's Bader volume, Å³": 16.9, "guest's moment, μB": 0.0, "relaxation volume, Å³": 0.8, "atoms around the guest (x y z from it, Å)": "B -1.12 0.65 -1.81; B -1.12 0.65 1.82; B -1.07 -1.17 -1.79; B -1.07 -1.17 1.80; B 0.48 1.52 -1.79; B 0.49 1.52 1.80; Zr 2.33 -1.34 0.00; Zr -2.74 -0.27 0.00; Zr -1.13 2.52 0.00; B 0.56 -2.08 -1.82; B 0.56 -2.08 1.83; B 2.09 0.57 -1.82; B 2.09 0.57 1.83; Zr -1.00 -2.97 0.00; Zr 2.07 2.36 0.00; B 2.11 -1.21 -2.16; B 2.11 -1.21 2.16"}, "path": {"about": "Energies here are r²SCAN's with the quicker settings, over form A, which is the lowest with the final ones. These hops can be repeated without end, and each round advances the guest by 1.58 Å along [1 0 0] on average.", "forms": {"A": {"energy, eV": 0.0, "form": "The guest is on a site of Zr, 0.29 Å from its centre. Empty site: Zr (2.9 Å from the guest)."}}, "hops": [{"from": "A", "to": "A", "in which": "an atom of Zr moves 3.08 Å", "top, eV": 4.53}, {"from": "A", "to": "A", "in which": "the guest moves 2.58 Å", "top, eV": 2.57}]}, "run_times": ["r²SCAN relaxation of the perfect supercell, in our DFT code (192 atoms): 78 s on 16 vCPUs (AMD EPYC).", "r²SCAN single points at the full cutoff, on the fine mesh with a search for lower electronic states, and on the coarse mesh, in our DFT code, 7 runs (191 to 192 atoms): 34 to 55 s each on one H100.", "single points in PBEsol, RPBE, optB86b-vdW, in our DFT code, 4 runs (191 to 192 atoms): 12 to 51 s each on one H100.", "relaxations of a reference crystal or molecule in each functional, in our DFT code, 8 runs (1 to 36 atoms): 8 to 83 s each on 8 vCPUs (AMD EPYC, Intel Xeon).", "a search for forms and paths with the learned potential PET-OMat-S 1.0, which only proposes structures (191 atoms): 1,433 s on 8 vCPUs (Intel Xeon).", "a stretch of the search for the lowest path, which is many r²SCAN relaxations and elastic bands, in our DFT code (191 atoms): 930 s on one H100.", "a search for single sites' forms with the learned potential PET-OMat-S 1.0, which only proposes structures, 2 runs (191 to 192 atoms): 205 to 496 s each on 4 vCPUs (AMD EPYC, Intel Xeon).", "r²SCAN relaxations of one site, in our DFT code, 2 runs (191 to 192 atoms): 77 to 462 s each on 8 vCPUs (AMD EPYC, AMD EPYC 9755)."]}